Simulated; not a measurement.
{"property": "migration barrier of a dopant or an impurity", "host": "TiO2", "host_structure": "anatase", "guest": "Ta", "defect": "interstitial Ta", "charge": 5, "unpaired_electrons": 0, "choice_of_charge": "A rough first look in r²SCAN tried the charges +5, +4, +3 and +2, and set aside +4, +3 and +2, for which it had no lowest form that held its carriers. This one was taken as the only one left. It needn't be the stable one at a given Fermi level.", "definition": "The highest point of the lowest path that was found on which the guest can travel without end in at least one direction, counted from the defect's lowest form (a form is a relaxed local minimum), at a fixed charge and spin. As for diffusion in equilibrium, the path needn't pass through that form, though a guest that starts there has to get out of it first. The guest may take a host atom's site while that atom stays beside it (within 3.3 Å for the lowest form, unless the path has a lower one, and about 4.7 Å on the way, or 0.3 Å more in the larger cell). It leaves out the energy to form the defect, and any trapping at others.", "method": "Plane-wave PAW DFT in our DFT code, on the host's r²SCAN lattice, with the supercell fixed and all atoms free. Forms were relaxed from many starts and joined by climbing-image elastic bands, in r²SCAN at 420 eV, in 96 sites with one mean-value k-point. The search then went on from its low forms and hops in 216 sites with one mean-value k-point. In all it took 209 relaxations and 163 bands in r²SCAN. r²SCAN's barrier is from single points on the deciding structures, at 520 eV with 2×2×2 k-points. HSE06's adds to each of those the change from r²SCAN to HSE06 in the 96-site cell, where both relaxed the forms and the bands. HSE06 had no search of its own. The barrier has no spin polarisation. Single points at 420 eV, with the searches' k-points, then tested the lowest form and the highest saddle against r²SCAN's triplet and, if that lay under 2.5 eV above, against a start with opposite spins. Warnings about magnetism can come from those. A charged cell has a uniform background, and no correction, which would nearly cancel in a barrier. There is no zero-point, thermal, spin–orbit or added dispersion term.", "known_errors": "Against measured barriers of interstitials, r²SCAN missed 13 in covalent semiconductors, mostly silicon, by 0.11 eV on average (at worst 0.75 too low); 5 of H, Li and He in TiO₂, SnO₂ and In₂O₃ by 0.42 eV on average (at worst 1.15 too low); and 10 loosely measured ones, most in nitrides, by 0.43 eV on average (at worst 1.15 too low). HSE06 did about as well. None was of a halogen or in HfO₂, ZrO₂ or Al₂O₃, and a measured barrier can include trapping or be along a harder direction. The search can miss a lower form or path. A second one, with other random starts and twice the effort, moved 3 of 97 barriers by over 0.1 eV. VASP, on the same structures, came within 0.02 eV of 18 r²SCAN barriers of closed-shell defects in hosts with a gap, on average, and 0.11 at worst.", "doubts": ["Some of these results are doubtful; see the notes after them."], "migration_barrier_eV": {"r2SCAN": 2.26, "HSE06": 2.34}, "r2SCAN_barrier_is_for_travel": "in all three dimensions", "directions": {"about": "These are r²SCAN's as relaxed, and those by extent count from form A. Directions and planes are in the conventional cell, and stand for their equivalents, which together may span more dimensions than one path does. All but the lowest had a lighter search, and so are upper bounds.", "r2SCAN_barriers_by_extent_of_travel_eV": {"in all three dimensions": 2.26}, "if_it_never_rests_on_a_host_site": {"r2SCAN_barrier_eV": 1.33, "from_a_form_whose_r2SCAN_energy_is_eV": 0.93, "which_is": "Ta between the sites. Nearest to the guest are 6 O at 1.94 to 2.03 Å."}}, "path": {"about": "Structures and energies here are r²SCAN's as relaxed, before the final single points, and energies count from form A. A letter stands for all of a form's copies by symmetry, and a hop may be taken either way. Up to five of the lowest forms are listed, with those on the path. Other atoms than those named may lie well off their sites.", "forms": {"A": {"r2SCAN_energy_eV": 0.0, "is": "Ta on a site of Ti, with a displaced Ti atom 3.0 Å from it. Nearest to the guest are 6 O at 1.87 to 2.13 Å."}, "B": {"r2SCAN_energy_eV": 0.05, "is": "Ta on a site of Ti, with a displaced Ti atom 3.0 Å from it. Nearest to the guest are 6 O at 1.86 to 2.09 Å."}, "C": {"r2SCAN_energy_eV": 0.27, "is": "Ta on a site of Ti, with a displaced Ti atom 3.0 Å from it. Nearest to the guest are 6 O at 1.87 to 2.08 Å."}, "D": {"r2SCAN_energy_eV": 0.93, "is": "Ta between the sites. Nearest to the guest are 6 O at 1.94 to 2.03 Å."}, "E": {"r2SCAN_energy_eV": 1.08, "is": "Ta between the sites. Nearest to the guest are 5 O at 1.86 to 1.94 Å."}}, "hops": [{"hop": 1, "between": ["D", "E"], "largest_moves": "O by 0.7 Å and Ta by 0.5 Å", "r2SCAN_energies_along_it_eV": [0.93, 1.05, 1.15, 1.11, 1.08]}, {"hop": 2, "between": ["E", "E"], "largest_moves": "Ta by 2.4 Å", "r2SCAN_energies_along_it_eV": [1.08, 1.27, 1.88, 2.26, 2.02, 1.44, 1.22, 1.08], "is_the_highest": true}], "a_sequence_of_hops_that_repeats": [1, 2, 1], "at_the_highest_saddle": "Nearest to the guest are 6 O at 1.92 to 2.00 Å.", "r2SCAN_top_of_the_lowest_path_found_that_passes_through_A_as_relaxed_eV": 2.95}, "r2SCAN_as_relaxed_by_sites_in_the_supercell_eV": {"96": 2.19, "216": 2.26, "96, for the larger cell's form and saddle": 2.19}, "structures": {"about": "The cells are the host's r²SCAN ones. The atoms are those within 4.5 Å of the guest, in Å from it, as r²SCAN relaxed them. The saddle needn't lie beside the lowest form.", "space_group": "I4_1/amd (141)", "conventional_cell_ang": [[3.778, 0.0, 0.0], [0.0, 3.778, 0.0], [0.0, 0.0, 9.583]], "supercell_ang": [[0.0, 11.334, -9.583], [-11.334, 0.0, -9.583], [-11.334, 0.0, 9.583]], "lowest_form": ["Ta 0.00 0.00 0.00", "O 1.83 0.00 -0.39", "O -0.30 0.00 -1.87", "O -0.06 1.89 0.49", "O -0.06 -1.89 0.49", "O -2.07 0.00 0.23", "O -0.17 0.00 2.12", "Ti -2.10 0.00 2.08", "Ti 1.88 0.00 -2.45", "Ti 0.00 -2.08 2.50", "Ti 0.00 2.08 2.50", "Ti -2.12 0.00 -2.55", "O 1.67 1.88 -2.75", "O 1.67 -1.88 -2.75", "Ti 3.75 0.00 0.07", "Ti -0.16 -3.84 0.01", "O 1.77 1.91 2.84", "Ti -0.16 3.84 0.01", "O 1.77 -1.91 2.84", "O -2.07 1.74 2.75", "O -2.07 -1.74 2.75", "O -2.07 1.90 -2.77", "O -2.07 -1.90 -2.77", "O 3.65 1.89 0.44", "O 3.65 -1.89 0.44", "Ti -4.15 0.00 0.02", "O 3.65 0.00 2.01", "O 3.66 0.00 -2.01", "O 1.73 3.78 -0.37", "O 1.73 -3.78 -0.37", "O -2.06 3.71 -0.35", "O -2.06 -3.71 -0.35", "O -0.17 3.80 -1.93", "O -0.17 -3.80 -1.93", "O -3.88 0.00 -1.83", "O -0.20 3.83 2.05", "O -0.20 -3.83 2.05", "O -4.05 1.89 0.50", "O -4.05 -1.89 0.50"], "highest_saddle": ["Ta 0.00 0.00 0.00", "O 0.00 1.12 -1.56", "O 0.00 -1.12 1.56", "O -1.61 -0.93 -0.74", "O 1.61 0.93 0.74", "O 1.61 -0.93 -0.74", "O -1.61 0.93 0.74", "Ti -2.16 1.14 -1.35", "Ti 2.16 -1.14 1.35", "Ti 2.16 1.14 -1.35", "Ti -2.16 -1.14 1.35", "O 0.00 -2.91 -1.58", "O 0.00 2.91 1.58", "O 2.06 -2.87 0.80", "O 2.06 2.87 -0.80", "O -2.06 2.87 -0.80", "O -2.06 -2.87 0.80", "Ti -1.90 2.95 1.23", "Ti 1.90 -2.95 -1.23", "Ti -1.90 -2.95 -1.23", "Ti 1.90 2.95 1.23", "Ti 0.00 0.98 -3.66", "Ti 0.00 -0.98 3.66", "O -1.92 1.01 -3.18", "O 1.92 1.01 -3.18", "O 1.92 -1.01 3.18", "O -1.92 -1.01 3.18", "O 0.00 -0.93 -3.94", "O 0.00 0.93 3.94", "O -3.88 -0.83 1.58", "O 3.88 0.83 -1.58", "O -3.88 0.83 -1.58", "O 3.88 -0.83 1.58"]}, "notes_on_the_results": {"doubts": ["In r²SCAN a form with the displaced host atom further from the guest, or the host further rearranged, lies up to 0.3 eV below the lowest compact form. It isn't the zero here, so the barrier may be too low by that much, or the defect may break up before it travels."]}, "warnings_in_any_run_including_those_set_aside": {"cutoff_below_recommended": "The cutoff of 420 eV is below the recommended 500 eV.", "changed_orbitals": "An atom's p, d or f electrons moved to other orbitals or atoms between two SCF runs.", "lost_moment": "An atom or the cell lost its initial magnetic moment.", "changed_spin": "The magnetic moment of an atom or the cell changed by 0.2 Bohr magnetons between two SCF runs.", "neb_end_point": "The last end point has a residual force of 0.0558 eV/Å, so the barrier from this end point is underestimated."}, "run_times": ["a first look at one charge, with several r²SCAN relaxations side by side, in our DFT code (97 atoms): 602 s on 16 vCPUs (AMD EPYC).", "a stretch of the search, which is many r²SCAN relaxations and elastic bands, in our DFT code, 4 runs (97 to 217 atoms): 5,107 to 6,268 s each on 16 vCPUs (AMD EPYC).", "r²SCAN single point, in our DFT code, 2 runs (97 atoms): 26 to 27 s each on 16 vCPUs (AMD EPYC).", "r²SCAN single point, at the higher cutoff and on the finer mesh, in our DFT code, 3 runs (217 atoms): 202 to 222 s each on 16 vCPUs (AMD EPYC).", "relaxations in r²SCAN and then in HSE06, in our DFT code, 2 runs (97 atoms): 92 to 120 s each on 16 vCPUs (AMD EPYC).", "elastic bands in r²SCAN and then in HSE06, with their ends' relaxations, in our DFT code (97 atoms): 554 s on 16 vCPUs (AMD EPYC).", "HSE06 single point, in our DFT code (97 atoms): 66 s on 16 vCPUs (AMD EPYC).", "r²SCAN single points that test a closed shell against spin-polarised states, in our DFT code, 3 runs (97 to 217 atoms): 59 to 260 s each on 16 vCPUs (AMD EPYC)."]}